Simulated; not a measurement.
{"formula": "TbCo9Si2", "space_group": "I4_1/amd", "property": "orbital make-up of the electronic states", "method": {"name": "r²SCAN, with Löwdin's projections of the states", "program": "our DFT code", "known_error": "In our tests on 61 crystals, our DFT code and VASP agreed within 0.05 eV on a centre and 1 point on a share nine times in ten, but another choice of orbitals often changes a share by 10 to 60% of itself, and typically moves a centre by 0.1 eV, or by 0.3 for an early metal's d and 0.7 for a metal's p."}, "notes": ["Our DFT code projects the states on free atoms' orbitals, made orthogonal by Löwdin's method, and our own script averages over energy, so counts and shares are approximate.", "A shell's centre is the mean energy of the middle 80% of its filled states, over all its element's atoms, and its marks are the means around their 10% and 90% points. Its count includes its share of the bonds, so a formally empty shell has one too.", "Energies are from the Fermi level, and states are counted down to −12 eV, or −17 for Tb 5d and Si 3p. A shell may have gaps between its marks, so its centre is a mean and needn't be a level. Weight in a distant band can pull a mark far out, and the centre too.", "Densities of states are of both spins, and are converged to about 5%, except beside narrow peaks and in dips. Those at the Fermi level are averaged over about 0.1 eV, so beside a steep edge they take in its tail.", "The rest of the states lies in shells that aren't named, such as most elements' outer s, or in no orbital, as between the atoms. Most metals' empty p shells aren't projected on, so their neighbours' counts and shares take in part of that weight.", "The d shell of Tb is wide enough to take in part of the neighbours' states, so its weight in the filled states and at the Fermi level can be too high.", "The remaining notes are on the crystal's structure and ground state.", "Tb is calculated as trivalent, with its 4f electrons held in the core, so their moment and levels are left out. Its PAW file is pslibrary's, regenerated with an added f projector that was set by agreement with VASP.", "r²SCAN puts the magnetic metals Cr, Fe and Co too low in energy beside many of their compounds, so one that has been made can seem unstable, most of all where that element is among its competing phases.", "r²SCAN can give a metal moments that are too large, or that the real one lacks, and can choose the wrong order."], "structure": {"origin_choice": 2, "cell": {"a": 9.528, "c": 6.458}, "sites": [["Tb", "4a", 0, 0.75, 0.125], ["Co", "4b", 0, 0.25, 0.375], ["Co", "32i", 0.1217, 0.0418, 0.1904], ["Si", "8d", 0, 0, 0.5]], "relaxed_in": "r²SCAN", "starting_structure": "a calculated one from the Materials Project"}, "values": {"filled_shells": {"Tb 5d": {"electrons_per_atom": 2.3, "centre_eV": -2.78, "lower_mark_eV": -5.9, "upper_mark_eV": -0.6}, "Co 3d": {"electrons_per_atom": 7.8, "centre_eV": -2.56, "lower_mark_eV": -4.6, "upper_mark_eV": -0.8}, "Si 3p": {"electrons_per_atom": 3.2, "centre_eV": -4.78, "lower_mark_eV": -7.0, "upper_mark_eV": -1.4}}, "states_at_the_fermi_level_per_eV_per_atom": 0.72, "mean_states_per_eV_per_atom_in_ranges_from_the_fermi_level": {"−1.5 to 0 eV": 1.01, "−0.3 to 0 eV": 0.82, "0 to 0.3 eV": 0.81, "0 to 1.5 eV": 0.86}, "shares_at_the_fermi_level_percent": {"Co 3d": 75, "Si 3p": 8, "Tb 5d": 6, "the rest": 11}, "states_at_the_fermi_level_per_eV_per_atom_of_its_element": {"Tb 5d": 0.53, "Co 3d": 0.72, "Si 3p": 0.36}}, "ground_state": {"method": "r²SCAN", "program": "our DFT code", "energy_above_hull_meV_per_atom": 94, "magnetic_order_without_4f_moments": "ferromagnetic"}, "notes_on_the_results": {"notes": ["Within 1.5 eV of the Fermi level the density of states, per eV and atom and averaged over about 0.1 eV, is highest (1.40) at the lower end of that range. Within 1.5 eV of the Fermi level it is lowest (0.51) at the upper end of that range."]}, "run_times": {"this_property": ["Our DFT code, r²SCAN single point with density of states (24 atoms, 7×7×7 k-mesh, 12×12×12 k-mesh for the density of states, spin-polarised): 2.9 min on 16 vCPUs (AMD EPYC)."]}}